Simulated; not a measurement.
{"formula": "BaY2Se4", "space_group": "Pnma", "property": "electric field gradients and quadrupole couplings", "method": {"name": "r²SCAN+rVV10", "program": "dft", "known_error": "In our tests on 74 crystals, 83 quadrupole couplings of various elements lay typically 10% from the measured ones, and within 25% four times in five, though small ones can be far off."}, "notes": ["The gradients are for atoms at rest. Vzz is the tensor's principal value of largest size. A coupling is the size of eQVzz/h, for the isotope's tabulated quadrupole moment Q (Stone, IAEA, INDC(NDS)-0833, 2021). A site's number counts its element's sites in the structure's order.", "The remaining notes are on the crystal's structure and ground state.", "The gap in r²SCAN+rVV10 is typically 20 to 30% too narrow, by our tests."], "values": {"sites": {"Ba": {"Vzz_1e21_V_per_m2": 2.54, "asymmetry": 0.58, "Vzz_axis": "along b", "isotope": "137Ba", "quadrupole_coupling_size_MHz": 14.5, "highest_NQR_line_MHz": 7.64}, "Y1": {"Vzz_1e21_V_per_m2": 2.14, "asymmetry": 0.79}, "Y2": {"Vzz_1e21_V_per_m2": -0.58, "asymmetry": 0.33}, "Se1": {"Vzz_1e21_V_per_m2": -3.11, "asymmetry": 0.75}, "Se2": {"Vzz_1e21_V_per_m2": -2.05, "asymmetry": 0.16}, "Se3": {"Vzz_1e21_V_per_m2": -2.73, "asymmetry": 0.02}, "Se4": {"Vzz_1e21_V_per_m2": -3.53, "asymmetry": 0.18}}}, "structure": {"cell": {"a": 12.729, "b": 4.182, "c": 15.1}, "sites": [["Ba", "4c", 0.2408, 0.25, 0.1645], ["Y", "4c", 0.0648, 0.25, 0.3915], ["Y", "4c", 0.0795, 0.25, 0.9003], ["Se", "4c", 0.0855, 0.25, 0.5773], ["Se", "4c", 0.2935, 0.25, 0.8363], ["Se", "4c", 0.3733, 0.25, 0.5253], ["Se", "4c", 0.4762, 0.25, 0.2832]], "relaxed_in": "r²SCAN+rVV10", "starting_structure": "a calculated one from the Materials Project"}, "ground_state": {"method": "r²SCAN+rVV10", "program": "dft", "energy_above_hull_meV_per_atom": 0, "magnetic_order": "none"}, "run_times": {"this_property": ["r²SCAN+rVV10 single point with electric field gradients (28 atoms, 60 k-points): 33 s on 16 vCPUs (AMD EPYC)."]}}